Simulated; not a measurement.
{"film": "amorphous In–Ga–Zn oxide (In:Ga:Zn = 2:1:1)", "defect": "one added H", "series": "Added H atoms in amorphous In–Ga–Zn oxide (In:Ga:Zn = 2:1:1), from site to site", "method": "Plane-wave PAW DFT in our DFT code, at the one k-point (¼, ¼, ¼) and at the film's own fixed lattice. r²SCAN found the structures, with the middle of a smooth cutoff at 330 eV in the searches and then at 540 eV. HSE06, DD-PBE0 and HISS are single points at those structures, at 510 eV. DD-PBE0 has 1/ε∞ = 0.267 of exact exchange, by the film's calculated ε∞, and HISS is a double range-separated hybrid. An even number of electrons was relaxed without spin, and then tested for a lower magnetic state in r²SCAN, but in the hybrids only at saddles with a narrow gap. \"HSE06, relaxed\" is no single point, but has each structure converged again in HSE06. At each charge DFT relaxed starting structures about the site, and for a full shell that stayed there a learned potential proposed more. The lowest form at the site was taken, which needn't be the lowest in the cell. Where hops were searched, it then settled, step by step, into any lower minimum that it reaches with its electrons kept, either over less than 0.2 eV or, if that minimum is no hop away, by a way no higher than its lowest hop. Values are for the settled form unless they say otherwise. H was searched throughout one sphere, of radius 3.5 Å about an O, so its forms lie at different places. At +1 it's a hydroxyl. At −1 it was searched as H⁻ on metal, and separately as a hydroxyl beside two electrons that metals trap within 4.2 Å of the H, and a level takes the lower of those in each method unless it says otherwise. That second search mostly began by drawing two metals together as the O between them made way. It had no learned potential, hops or settling, so how fast its form arises is unknown, and charge 0 wasn't started from it. A hop moves an O or H by over 1.5 Å to another site, or changes what an H is bonded to. It keeps any trapped electrons at every minimum and saddle on its way, and in r²SCAN has a barrier back of at least 0.15 eV. Its barrier is r²SCAN's highest saddle over the start, with no zero-point energy or correction for images. Where it has several, those within 0.1 eV of that one were tested too, and some lower ones, as where its prefactor is large. Its rate adds the waiting time over any of them that lengthens the wait by a quarter or more in some method. An untested one may still be the slowest. A rate is along that one way, and counts no time in any minimum but the start. A hop's end may fall further. A single hop may be undone, so these aren't the activation energies of diffusion. Climbing-image nudged elastic bands (NEBs) ran towards the likeliest neighbouring minima. A saddle was sought at each hump, and any that converged was relaxed down both sides, until saddles, or NEBs with no hump, joined the two ends, or a few rounds had run. The lowest hops found are given, with each sort of end in turn. Rates are from harmonic transition-state theory with quantum modes and no thermal expansion, times Skodje and Truhlar's tunnelling factor for a parabolic barrier. A prefactor is one saddle's rate divided by exp(−barrier/kT), so it includes the zero-point energy, which the barrier leaves out. Every method's rate has r²SCAN's prefactor, in which any other mode within 15 cm⁻¹ of zero counts as 15. The modes are the whole cell's, at the lower cutoff. Structures and charges are r²SCAN's. In, Ga and Zn count as bonded to O within 2.65, 2.35 and 2.5 Å, and to H within 2.45, 2.2 and 2.25. A bond to O is broken or made if it passes that by 0.15 Å on both sides. Coordinates are in Å from the O, the vacant site, the H or the middle of two H.", "film's_making": "The film is modelled by 8 cubic, periodic and stoichiometric cells of 171 atoms, with no surface and no hydrogen of their own. A learned potential cooled each from a melt, at 10 K/ps from 1,900 to 700 K, at no pressure. r²SCAN relaxed the cells to zero pressure, though a cube keeps a shear stress of about 1 GPa, and aged them: it put a vacancy (neutral, and +2) or a proton at each O, or a hydride beside each metal atom, relaxed, undid that and relaxed again, and kept any form that was over 0.04 eV lower with no O–O or metal–metal bond. A wider search can still find lower ones. A sputtered or ALD film isn't made so, and its structure may differ.", "known_errors": "At 34 sites r²SCAN's search was repeated with twice the effort and another seed. Of their 50 lowest barriers, 37 stayed within 0.05 eV. The rest moved by a median of 24%, and three several-fold, mostly as the defect began in another form. At the full cutoff and with opposite finite differences, 12 hops' r²SCAN prefactors moved by 0.08 of a decade (root mean square; 20%), but the harmonic approximation itself wasn't tested. Converged again in cells eight times as large, in r²SCAN at the lower cutoff, 61 barriers moved by 0.10 eV (root mean square; 12% of their mean), and most where the defect rearranges the film widely. Nine more had saddles whose filled level lay over r²SCAN's conduction edge or within 0.3 eV of it, and at least four of those ionised. Even with their electrons kept at the defect, the nine fell by 25% on average (17% in HSE06 at those structures), and two by over 75%. At the same structures, 31 r²SCAN barriers differed in VASP by 0.05 eV (root mean square; 6%). Against the RPA at the same structures, 36 barriers of defects with H were on average 12% lower in r²SCAN, and 7 to 8% in HSE06 and DD-PBE0, while HISS's scattered by 12%. For 24 of bare vacancies, the root mean square difference was 5% in HSE06 and DD-PBE0, 10% in r²SCAN and 14% in HISS. ", "lab_check": "We found no measurement of single hops in a film, or of H⁻'s, so only H⁺'s long-range diffusion was tested. For H⁺ in crystalline In₂O₃, HSE06's diffusivity at 450 °C was 6 times the measured one, within our bar of 30 times, but its activation energy was 44% (0.21 eV) too high, which misses our bar of 25%. In amorphous InGaZnO₄, HSE06's diffusivity (a geometric mean of eight cells) was off from four measured ones by a factor of 12 (from the logarithms' root mean square), within the bar of 30, being about 12 times too low at 100 °C and 19 times too high at 400. Its activation energy was 54% (0.44 eV) over the slope through those four, which misses the bar of 25%, and the other methods' were 46 to 68% over. The search was widened after the first comparison, in which HSE06 had a factor of 14 and 61%. The four are from one study, by way of a later paper's figure, of films rich in H whose ratio we took to be 1:1:1, and don't lie on one line: deuterium's slope up to 200 °C is 0.89 eV, and H's from 300 °C is 1.29. In crystalline ZnO, where we set no bar as measured slopes disagree, HSE06's diffusivity at 300 °C was about 85 times two measured ones, which traps may lower. Models of films' anneals and transistors' drift that were built on like calculations have missed their tests against measurements.", "cell": {"atoms": "In36 Ga18 Zn18 O99", "side_Å": 13.07, "film's_density_g/cm³": 6.1}, "site": "cell 1, site 144, an O that was chosen at random, apart from its cell's others", "charges": [{"charge": "+1", "start": {"hydrogen_is": "a hydroxyl", "hydrogen": [{"nearest_O_Å": 0.98, "next_O_Å": 2.06, "between_those_O_Å": 2.98, "nearest_O's_metals": "In at 2.16 Å (5 O), In at 2.22 Å (6 O)", "Bader_charge_e": 0.6}]}, "search": "18 relaxations at neighbouring places, 29 NEBs and 36 saddles, after pooling with another search in this cell", "hops": [{"hop": "the proton moves to another O", "saddles_on_the_way": 1, "H_moves_Å": [2.34], "film's_change": {"furthest_move": "Zn by 0.65 Å", "move_over_0.5_Å": "1 Zn"}, "saddle": {"its_unstable_mode_moves_most": "H", "hydrogen": [{"nearest_O_Å": 1.162, "next_O_Å": 1.34, "between_those_O_Å": 2.5, "nearest_O's_metals": "Zn at 2.11 Å (4 O), In at 2.13 Å (5 O), In at 2.34 Å (6 O)", "Bader_charge_e": 0.61}], "atoms_within_3.5_Å_of_the_moving_H_xyz": "H 0.00 0.00 0.00; O 0.61 0.95 0.27; O -0.73 -1.08 -0.28; Zn -1.02 1.91 1.21; In 2.04 -0.04 1.50; In -0.49 -0.97 -2.40; O 2.10 -1.79 0.31; O 1.41 -0.05 -2.43; O -2.38 0.59 1.41; In -2.84 -0.13 -0.41; O -1.90 0.55 -2.14; In 0.17 -2.95 0.28; In 1.93 1.80 -1.45; Ga 2.46 -1.43 -1.53; O 0.87 -2.77 -1.80", "imaginary_wavenumber_cm⁻¹": 729}, "end": {"hydrogen_is": "a hydroxyl", "hydrogen": [{"nearest_O_Å": 1.001, "next_O_Å": 1.65, "between_those_O_Å": 2.61, "nearest_O's_metals": "In at 2.10 Å (6 O), In at 2.17 Å (5 O), In at 2.49 Å (6 O)", "Bader_charge_e": 0.63}]}, "end_over_the_start_eV": {"r²SCAN": -0.39, "HSE06": -0.43, "DD-PBE0": -0.44, "HISS": -0.48, "HSE06, relaxed": -0.44}, "barrier_eV": {"r²SCAN": 0.39, "HSE06": 0.46, "DD-PBE0": 0.48, "HISS": 0.61, "HSE06, relaxed": 0.45}, "barrier's_range_across_methods": {"eV": 0.22, "percent_of_their_mean": 45}, "zero-point_change_eV": -0.13, "rates": {"100 °C": {"prefactor_THz": 87.0, "log10_of_the_rate_per_second": {"r²SCAN": 8.6, "HSE06": 7.8, "DD-PBE0": 7.4, "HISS": 5.7, "HSE06, relaxed": 7.8}, "range_in_decades": 2.9, "H's_rate_over_D's": 4.0}, "250 °C": {"prefactor_THz": 25.0, "log10_of_the_rate_per_second": {"r²SCAN": 9.6, "HSE06": 9.0, "DD-PBE0": 8.8, "HISS": 7.5, "HSE06, relaxed": 9.1}, "range_in_decades": 2.1, "H's_rate_over_D's": 2.7}, "400 °C": {"prefactor_THz": 13.0, "log10_of_the_rate_per_second": {"r²SCAN": 10.2, "HSE06": 9.7, "DD-PBE0": 9.5, "HISS": 8.5, "HSE06, relaxed": 9.7}, "range_in_decades": 1.6, "H's_rate_over_D's": 2.2}}}, {"hop": "the proton moves to another O", "saddles_on_the_way": 2, "H_moves_Å": [2.34], "film's_change": {"furthest_move": "Zn by 0.74 Å", "move_over_0.5_Å": "1 Zn"}, "saddle": {"its_unstable_mode_moves_most": "H", "hydrogen": [{"nearest_O_Å": 1.236, "next_O_Å": 1.24, "between_those_O_Å": 2.47, "nearest_O's_metals": "Zn at 2.02 Å (4 O), Ga at 2.03 Å (5 O), In at 2.17 Å (5 O)", "Bader_charge_e": 0.59}], "atoms_within_3.5_Å_of_the_moving_H_xyz": "H 0.00 0.00 0.00; O -0.11 1.01 0.71; O -0.06 -0.95 -0.79; Zn 0.75 -0.24 2.05; In 0.03 0.74 -2.16; In -1.59 -1.96 0.42; O 1.93 1.18 -1.32; Ga -2.04 1.60 0.50; O -1.50 1.85 -1.31; O -0.60 -1.55 2.15; O 2.44 -0.70 1.16; In 1.14 2.66 0.06; O -2.89 -0.20 0.21; In 0.96 -2.85 -1.33", "imaginary_wavenumber_cm⁻¹": 1028}, "end": {"hydrogen_is": "a hydroxyl", "hydrogen": [{"nearest_O_Å": 0.978, "next_O_Å": 1.98, "between_those_O_Å": 2.96, "nearest_O's_metals": "Zn at 2.09 Å (4 O), In at 2.19 Å (5 O), Ga at 2.25 Å (6 O)", "Bader_charge_e": 0.55}]}, "end_over_the_start_eV": {"r²SCAN": 0.5, "HSE06": 0.53, "DD-PBE0": 0.54, "HISS": 0.59, "HSE06, relaxed": 0.53}, "barrier_eV": {"r²SCAN": 0.79, "HSE06": 0.88, "DD-PBE0": 0.89, "HISS": 0.98, "HSE06, relaxed": 0.88}, "barrier's_range_across_methods": {"eV": 0.19, "percent_of_their_mean": 22}, "zero-point_change_eV": -0.13, "rates": {"100 °C": {"prefactor_THz": 82.0, "log10_of_the_rate_per_second": {"r²SCAN": 3.2, "HSE06": 2.0, "DD-PBE0": 1.8, "HISS": 0.6, "HSE06, relaxed": 2.0}, "range_in_decades": 2.6, "H's_rate_over_D's": 5.1}, "250 °C": {"prefactor_THz": 20.0, "log10_of_the_rate_per_second": {"r²SCAN": 5.7, "HSE06": 4.8, "DD-PBE0": 4.7, "HISS": 3.8, "HSE06, relaxed": 4.8}, "range_in_decades": 1.9, "H's_rate_over_D's": 3.1}, "400 °C": {"prefactor_THz": 10.0, "log10_of_the_rate_per_second": {"r²SCAN": 7.1, "HSE06": 6.4, "DD-PBE0": 6.3, "HISS": 5.6, "HSE06, relaxed": 6.4}, "range_in_decades": 1.4, "H's_rate_over_D's": 2.4}}}, {"hop": "the proton moves to another O", "saddles_on_the_way": 1, "H_moves_Å": [1.72], "film's_change": {"furthest_move": "O by 0.99 Å", "move_over_0.5_Å": "3 O and 1 Zn", "bonds_broken": "1 In–O", "bonds_made": "1 Zn–O"}, "saddle": {"its_unstable_mode_moves_most": "H", "hydrogen": [{"nearest_O_Å": 1.242, "next_O_Å": 1.24, "between_those_O_Å": 2.39, "nearest_O's_metals": "Zn at 2.06 Å (4 O), In at 2.17 Å (5 O), In at 2.19 Å (5 O)", "Bader_charge_e": 0.59}], "atoms_within_3.5_Å_of_the_moving_H_xyz": "H 0.00 0.00 0.00; O -0.02 1.22 0.24; O 0.59 -1.09 0.14; In 1.33 0.19 1.62; O 0.56 -0.11 -2.46; In 1.13 1.88 -1.48; Ga 1.68 -1.40 -1.54; Zn -1.77 1.92 1.06; In -1.41 -0.86 -2.34; O -1.90 -2.15 -0.81; In -0.55 -3.06 0.38; O 2.99 -0.11 -1.07; O -2.91 0.42 1.22; O -2.56 0.71 -1.80; O 0.40 0.10 3.44", "imaginary_wavenumber_cm⁻¹": 1222}, "end": {"hydrogen_is": "a hydroxyl", "hydrogen": [{"nearest_O_Å": 0.974, "next_O_Å": 2.26, "between_those_O_Å": 2.81, "nearest_O's_metals": "In at 2.12 Å (5 O), Ga at 2.15 Å (5 O), In at 2.35 Å (6 O)", "Bader_charge_e": 0.58}]}, "end_over_the_start_eV": {"r²SCAN": 0.4, "HSE06": 0.37, "DD-PBE0": 0.37, "HISS": 0.36, "HSE06, relaxed": 0.36}, "barrier_eV": {"r²SCAN": 0.88, "HSE06": 0.89, "DD-PBE0": 0.9, "HISS": 1.0, "HSE06, relaxed": 0.87}, "barrier's_range_across_methods": {"eV": 0.13, "percent_of_their_mean": 14}, "zero-point_change_eV": -0.13, "rates": {"100 °C": {"prefactor_THz": 160.0, "log10_of_the_rate_per_second": {"r²SCAN": 2.4, "HSE06": 2.2, "DD-PBE0": 2.0, "HISS": 0.7, "HSE06, relaxed": 2.4}, "range_in_decades": 1.7, "H's_rate_over_D's": 6.3}, "250 °C": {"prefactor_THz": 32.0, "log10_of_the_rate_per_second": {"r²SCAN": 5.1, "HSE06": 5.0, "DD-PBE0": 4.8, "HISS": 3.9, "HSE06, relaxed": 5.1}, "range_in_decades": 1.2, "H's_rate_over_D's": 3.3}, "400 °C": {"prefactor_THz": 15.0, "log10_of_the_rate_per_second": {"r²SCAN": 6.6, "HSE06": 6.5, "DD-PBE0": 6.4, "HISS": 5.7, "HSE06, relaxed": 6.7}, "range_in_decades": 1.0, "H's_rate_over_D's": 2.5}}}, {"hop": "the proton moves to another O", "saddles_on_the_way": 1, "H_moves_Å": [1.75], "film's_change": {"furthest_move": "Zn by 0.93 Å", "move_over_0.5_Å": "1 Zn", "bonds_made": "1 Zn–O"}, "saddle": {"its_unstable_mode_moves_most": "H", "hydrogen": [{"nearest_O_Å": 1.201, "next_O_Å": 1.34, "between_those_O_Å": 2.54, "nearest_O's_metals": "Ga at 1.96 Å (5 O), Zn at 2.04 Å (4 O), In at 2.18 Å (6 O)", "Bader_charge_e": 0.63}], "atoms_within_3.5_Å_of_the_moving_H_xyz": "H 0.00 0.00 0.00; O -1.14 -0.11 0.38; O 1.26 0.28 -0.39; Zn -1.45 1.86 0.81; In -2.39 -0.70 -1.30; In 2.59 -0.80 0.76; O -0.59 -2.58 -1.17; O -1.18 2.51 -0.97; O -1.07 -0.18 -2.79; Ga -2.28 -1.04 1.67; O -0.44 2.07 2.39; O 1.83 -0.71 2.69; In 2.47 0.99 -2.07; Zn 1.37 1.26 2.82", "imaginary_wavenumber_cm⁻¹": 1172}, "end": {"hydrogen_is": "a hydroxyl", "hydrogen": [{"nearest_O_Å": 0.98, "next_O_Å": 2.22, "between_those_O_Å": 3.12, "nearest_O's_metals": "Ga at 2.03 Å (6 O), Zn at 2.07 Å (4 O), In at 2.17 Å (5 O)", "Bader_charge_e": 0.63}]}, "end_over_the_start_eV": {"r²SCAN": 0.62, "HSE06": 0.7, "DD-PBE0": 0.71, "HISS": 0.84, "HSE06, relaxed": 0.69}, "barrier_eV": {"r²SCAN": 0.89, "HSE06": 1.01, "DD-PBE0": 1.04, "HISS": 1.24, "HSE06, relaxed": 1.01}, "barrier's_range_across_methods": {"eV": 0.35, "percent_of_their_mean": 34}, "zero-point_change_eV": -0.18, "rates": {"100 °C": {"prefactor_THz": 870.0, "log10_of_the_rate_per_second": {"r²SCAN": 2.9, "HSE06": 1.2, "DD-PBE0": 0.8, "HISS": -1.8, "HSE06, relaxed": 1.2}, "range_in_decades": 4.8, "H's_rate_over_D's": 5.0}, "250 °C": {"prefactor_THz": 170.0, "log10_of_the_rate_per_second": {"r²SCAN": 5.7, "HSE06": 4.4, "DD-PBE0": 4.2, "HISS": 2.3, "HSE06, relaxed": 4.5}, "range_in_decades": 3.4, "H's_rate_over_D's": 3.2}, "400 °C": {"prefactor_THz": 74.0, "log10_of_the_rate_per_second": {"r²SCAN": 7.2, "HSE06": 6.3, "DD-PBE0": 6.0, "HISS": 4.6, "HSE06, relaxed": 6.3}, "range_in_decades": 2.7, "H's_rate_over_D's": 2.5}}}]}, {"charge": "−1", "start": {"hydrogen_is": "H on metal", "hydrogen": [{"nearest_O_Å": 2.528, "its_metals": "Ga at 1.76 Å (4 O), In at 2.08 Å (5 O)", "Bader_charge_e": -0.51}]}, "search": "22 relaxations at neighbouring places, 12 NEBs and 18 saddles", "ionising": "It can give electrons to the conduction band, as it becomes a hydroxyl. In r²SCAN the lowest such way found has its top 1.12 eV over the start. That is only an upper bound, and has no rate, since the band lies well over its true edge at this k-point. That way is lower than any hop that was found at this charge, so in r²SCAN it would probably ionise first.", "hops": [{"hop": "H moves among the metals", "saddles_on_the_way": 3, "H_moves_Å": [3.48], "film's_change": {"furthest_move": "O by 1.30 Å", "move_over_0.5_Å": "1 O and 1 Zn", "bonds_broken": "1 Zn–O", "bonds_made": "1 Zn–O"}, "saddle": {"its_unstable_mode_moves_most": "H", "hydrogen": [{"nearest_O_Å": 2.367, "its_metals": "Zn at 1.60 Å (3 O), Zn at 1.76 Å (4 O)", "Bader_charge_e": -0.43}], "atoms_within_3.5_Å_of_the_moving_H_xyz": "H 0.00 0.00 0.00; Zn 0.75 1.27 0.63; Zn 0.11 -1.56 -0.81; O 0.11 -1.99 1.28; O -0.65 -0.38 -2.34; O 0.75 2.38 -1.05; O 1.94 0.61 2.05; Zn 1.96 -1.43 1.60; In -1.35 -1.10 2.48; O -0.63 2.67 1.30; In 0.57 1.28 -2.87; O -1.26 -2.94 -0.87; O 1.83 -2.19 -1.69; O -3.30 0.18 -0.68; Ga -2.51 0.08 -2.37", "imaginary_wavenumber_cm⁻¹": 80}, "end": {"hydrogen_is": "H on metal", "hydrogen": [{"nearest_O_Å": 2.475, "its_metals": "Zn at 1.62 Å (3 O), In at 1.99 Å (5 O)", "Bader_charge_e": -0.42}]}, "end_over_the_start_eV": {"r²SCAN": 1.05, "HSE06": 1.13, "DD-PBE0": 1.14, "HISS": 1.21, "HSE06, relaxed": 1.1}, "barrier_eV": {"r²SCAN": 1.23, "HSE06": 1.27, "DD-PBE0": 1.27, "HISS": 1.28, "HSE06, relaxed": 1.26}, "barrier's_range_across_methods": {"eV": 0.05, "percent_of_their_mean": 4}, "zero-point_change_eV": 0.01, "rates": {"100 °C": {"prefactor_THz": 5.6, "log10_of_the_rate_per_second": {"r²SCAN": -3.9, "HSE06": -4.4, "DD-PBE0": -4.5, "HISS": -4.6, "HSE06, relaxed": -4.3}, "range_in_decades": 0.7, "H's_rate_over_D's": 1.0}, "250 °C": {"prefactor_THz": 6.7, "log10_of_the_rate_per_second": {"r²SCAN": 0.9, "HSE06": 0.6, "DD-PBE0": 0.5, "HISS": 0.5, "HSE06, relaxed": 0.7}, "range_in_decades": 0.5, "H's_rate_over_D's": 1.0}, "400 °C": {"prefactor_THz": 7.3, "log10_of_the_rate_per_second": {"r²SCAN": 3.6, "HSE06": 3.4, "DD-PBE0": 3.3, "HISS": 3.3, "HSE06, relaxed": 3.4}, "range_in_decades": 0.4, "H's_rate_over_D's": 1.0}}}, {"hop": "H moves among the metals", "saddles_on_the_way": 1, "H_moves_Å": [4.45], "film's_change": {"furthest_move": "O by 0.95 Å", "move_over_0.5_Å": "1 O", "bonds_broken": "1 In–O", "bonds_made": "1 In–O"}, "saddle": {"its_unstable_mode_moves_most": "H", "hydrogen": [{"nearest_O_Å": 2.081, "its_metals": "In at 1.73 Å (4 O), Zn at 2.06 Å (4 O)", "Bader_charge_e": -0.37}], "atoms_within_3.5_Å_of_the_moving_H_xyz": "H 0.00 0.00 0.00; In -1.09 0.93 0.98; Zn 0.24 -0.20 -2.04; O -0.20 -1.82 -0.99; O 0.56 2.37 0.77; In 1.31 -2.33 0.38; O 1.84 0.90 -1.85; In -2.24 -1.60 -0.77; O -2.24 -0.85 1.58; O 2.52 -0.90 1.37; O -2.09 2.31 -0.22; In 2.38 2.10 -0.07; O -1.31 0.89 -2.75; Zn -1.18 2.55 -1.81", "imaginary_wavenumber_cm⁻¹": 174}, "end": {"hydrogen_is": "H on metal", "hydrogen": [{"nearest_O_Å": 2.305, "its_metals": "Zn at 1.78 Å (3 O), Zn at 1.90 Å (3 O), In at 2.09 Å (4 O)", "Bader_charge_e": -0.46}]}, "end_over_the_start_eV": {"r²SCAN": 0.91, "HSE06": 0.86, "DD-PBE0": 0.86, "HISS": 0.88, "HSE06, relaxed": 0.84}, "barrier_eV": {"r²SCAN": 1.59, "HSE06": 1.53, "DD-PBE0": 1.54, "HISS": 1.58, "HSE06, relaxed": 1.52}, "barrier's_range_across_methods": {"eV": 0.07, "percent_of_their_mean": 4}, "zero-point_change_eV": -0.01, "rates": {"100 °C": {"prefactor_THz": 19.0, "log10_of_the_rate_per_second": {"r²SCAN": -8.2, "HSE06": -7.4, "DD-PBE0": -7.5, "HISS": -8.1, "HSE06, relaxed": -7.2}, "range_in_decades": 0.9, "H's_rate_over_D's": 1.2}, "250 °C": {"prefactor_THz": 22.0, "log10_of_the_rate_per_second": {"r²SCAN": -2.0, "HSE06": -1.4, "DD-PBE0": -1.5, "HISS": -1.9, "HSE06, relaxed": -1.3}, "range_in_decades": 0.7, "H's_rate_over_D's": 1.2}, "400 °C": {"prefactor_THz": 24.0, "log10_of_the_rate_per_second": {"r²SCAN": 1.5, "HSE06": 1.9, "DD-PBE0": 1.9, "HISS": 1.5, "HSE06, relaxed": 2.0}, "range_in_decades": 0.5, "H's_rate_over_D's": 1.2}}}]}], "note_on_the_runs": "A run of rough relaxations has up to four, with the time of all and the steps of the longest.", "run_times": ["rough r²SCAN relaxations of a search, in our DFT code, 11 runs (172 atoms): 188 to 654 s each on 8 vCPUs (AMD EPYC).", "rough r²SCAN bands, with their saddles and descents, in our DFT code, 41 runs (172 atoms): 151 to 2,757 s each on 8 vCPUs (AMD EPYC, Intel Xeon).", "a rough r²SCAN saddle and its descents, in our DFT code (172 atoms): 1,256 s on 4 vCPUs (Intel Xeon).", "r²SCAN saddle search and single point, in our DFT code, 7 runs (172 atoms): 216 to 637 s each on 8 vCPUs (AMD EPYC).", "single points in HSE06, DD-PBE0, HISS, with the search for lower states, in our DFT code, 2 runs (172 atoms): 44 to 46 s each on one H100.", "HSE06 saddle search and single point, in our DFT code (172 atoms): 32 s on one H100.", "r²SCAN relaxation and single point, in our DFT code, 6 runs (172 atoms): 197 to 308 s each on 8 vCPUs (AMD EPYC, AMD EPYC 9755).", "HSE06 relaxation and single point, in our DFT code (172 atoms): 24 s on one H100.", "the whole cell's rough r²SCAN force constants, by finite differences, in our DFT code, 7 runs (172 atoms): 188 to 232 s each on one H200.", "the whole cell's rough r²SCAN force constants, by finite differences, in our DFT code (172 atoms): 222 s on one H100.", "single points in HSE06, DD-PBE0, HISS, with the search for lower states, in our DFT code, 10 runs (172 atoms): 39 to 55 s each on one H200.", "HSE06 saddle search and single point, in our DFT code, 5 runs (172 atoms): 30 to 39 s each on one H200.", "HSE06 relaxation and single point, in our DFT code, 5 runs (172 atoms): 22 to 25 s each on one H200."]}